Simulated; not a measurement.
{"formula": "Tl4PaSe4", "space_group": "C2/m", "property": "refractive index and optical absorption", "method": {"name": "r²SCAN+rVV10 by independent particles, moved to HSE06's gap, without excitons, local fields, phonons or spin–orbit coupling", "program": "dft", "known_error": "In our test on PbTe, whose gap spin–orbit coupling nearly closes, this method falsely made it a solar cell of 28% efficiency."}, "notes": ["Spin–orbit coupling, which is left out, splits a partly filled f shell, and may change the gap and this spectrum markedly.", "The onsets share the error of HSE06's gap. We have no test on such magnets, and in our tests on four magnetic dioxides of actinides HSE06 missed the measured gap by 0.3 eV on average.", "The remaining notes are on the crystal's structure and ground state.", "Few compounds of Pa have been made, so a missing competing phase is likelier than usual.", "A partly filled 5f shell has several states in r²SCAN, and a calculation can end in one that is up to 0.1 eV per atom above the lowest, with another gap and another ranking of the magnetic orders.", "r²SCAN puts the filled 5f levels of protactinium too high and the empty ones too low, so the real gap may be much wider than r²SCAN's.", "The ground state's two gaps alone don't show whether spin–orbit coupling has inverted the bands.", "With spin–orbit coupling a gap in r²SCAN+rVV10 is usually too narrow, unless the bands are inverted, so it needn't be nearer the real one than the gap without.", "r²SCAN+rVV10 can choose the wrong magnetic order, or give one to a crystal that really has none."], "caution": "Some of these results are doubtful; see the notes after them.", "structure": {"cell": {"a": 14.08, "b": 4.282, "c": 10.658, "beta": 120.97}, "sites": [["Tl", "4i", 0.187, 0, 0.7552], ["Tl", "4i", 0.4208, 0, 0.6], ["Pa", "2a", 0, 0, 0], ["Se", "4i", 0.1733, 0, 0.298], ["Se", "4i", 0.3901, 0, 0.0584]], "relaxed_in": "r²SCAN+rVV10", "starting_structure": "a calculated one from the Alexandria database"}, "values": {"refractive_index_at_long_wavelengths": 2.78, "electronic_permittivity": 7.72, "refractive_index_at_589_nm": 2.99, "refractive_index_at_589_nm_by_polarisation": {"along b": 2.93, "at 59° from c": 3.0, "at 28° from a": 3.04}, "birefringence_at_long_wavelengths": 0.029, "birefringence_at_589_nm": 0.115, "abbe_number": null, "onset_of_direct_absorption_at_1_per_μm_eV": 1.86, "onset_above_band_gap_eV": 0.08, "onset_of_direct_absorption_at_10_per_μm_eV": 3.6, "direct_absorption_at_589_nm_per_μm": 1.8, "efficiency_of_an_ideal_solar_cell_0.5_μm_thick_by_direct_absorption_percent": 20.4}, "ground_state": {"method": "r²SCAN+rVV10", "program": "dft", "energy_above_hull_meV_per_atom": 0, "magnetic_order": "antiferromagnetic"}, "notes_on_the_results": {"notes": ["Spin–orbit coupling takes much of r²SCAN+rVV10's gap, so this spectrum, which lacks it, may be far from the real one.", "Every transition is moved up by 1.26 eV, which makes the least direct gap 1.80 eV, as in HSE06. The band gap in HSE06 is 1.78 eV, and without phonons nothing is absorbed between the two.", "The transition across r²SCAN+rVV10's least direct gap is forbidden or nearly so: its Kane energy 2|p|²/m is under 0.01 eV. The first transition at that point whose mean Kane energy is 1 eV or more lies 2.05 eV higher.", "Some polarisation reaches 1 per μm at 1.83 eV, and at 2.04 eV all of them do, a spread of 0.20 eV. The first polarisation lies nearly perpendicular to the ac plane and the last at 50° from a, 86° apart.", "Up to 9 eV, the mean ε₂, smoothed by 0.1 eV, has peaks of 0.50 at 2.1 eV and 17 at 5.0 eV.", "Light of 589 nm lies above the direct gap, so the index there is the real part of a complex one, which we haven't tested and which can change fast with the wavelength. The mean index rises by 0.0840 from 656 to 486 nm, for an Abbe number of 23.7, which doesn't count, since the crystal absorbs at or near those wavelengths.", "Sunlight (AM1.5G) offers 20.2 mA/cm² above the band gap of 1.78 eV, of which a film 500 nm thick on a mirror, with no reflection at its front, absorbs 15.1. With only the radiative loss of a perfect absorber with that gap, a film's efficiency would be 20.4%. That is as uncertain as the absorption near the edge.", "The shift exceeds the gap that it corrects, so the strength of the absorption near the edge is uncertain. Where that absorption is strong, the index is uncertain too, even at long wavelengths. In a magnet one shift for all transitions is crude, and those within an ion's own shell, which colour many such crystals, are missing. With Tl and Pa, spin–orbit coupling could lower the edge by anything from almost nothing to about 1.2 eV, and no value from this spectrum is corrected for that. If p, d or f levels of Tl and Pa form a band edge, spin–orbit coupling mixes them, which can brighten a weak or forbidden transition, though not one that parity forbids, and can shrink the spread between polarisations. r²SCAN+rVV10 misplaces the f levels of Pa, so the transitions from or to them are unreliable.", "The remaining notes are on the crystal's structure and ground state.", "The ground state's moments on protactinium are the spins alone, without the orbital moments that spin–orbit coupling brings. The real moments on protactinium, and their order, may be quite different, or they may vanish."]}, "run_times": {"this_property": ["HSE06 single point with band energies, 2 runs (18 atoms, 18 k-points, bands at 11 k-points, spin-polarised): 16 min each on 32 vCPUs (Intel Xeon).", "PBEsol+U single point, 2 runs (18 atoms, 6 k-points, spin-polarised): 20 s to 4.1 min each on 4 vCPUs (Intel Xeon).", "PBEsol+U search for the lowest filling of the orbitals (18 atoms, 6 k-points, spin-polarised, light settings): 6.1 min on 4 vCPUs (Intel Xeon).", "r²SCAN+rVV10 single point with independent-particle optics, 2 runs (18 atoms, 80 k-points, spin-polarised): 88 s (1 k-point for the optics, 53 empty bands) and 38 min (120 empty bands, k·p interpolation between the k-points) on 16 vCPUs (AMD EPYC).", "Together these used 28 vCPU-hours."]}}